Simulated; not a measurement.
{"formula": "Hg2P2Se6", "space_group": "C2/c", "property": "point defect", "of": {"defect": "Se vacancy", "site": ["Se", "8f", 0.2142, 0.1096, 0.1583]}, "method": {"name": "DD-RSH-CAM supercell at one k-point, with the atoms held where r²SCAN+rVV10 left them after a search in PBEsol, and corrected for its size", "program": "VASP 6.6.1, with our DFT code for the band gap and the permittivities, and pydefect 0.10.1 for the correction", "known_error": "Seven anion vacancies' levels were 0.2 eV from measured ones on average."}, "notes": ["Only the nearest neighbours are listed, so longer bonds may be left out.", "The remaining notes are on the crystal's structure and ground state.", "The gap in r²SCAN+rVV10 is typically 20 to 30% too narrow, by our tests."], "caution": "Some of these results are doubtful; see the notes after them.", "values": {"host_band_gap_eV": 2.14, "stable_charges": [0, -2], "transition_levels": [{"charges": "0/-2", "above_valence_band_eV": 2.09, "below_conduction_band_eV": 0.04}]}, "structure": {"cell": {"a": 6.572, "b": 11.445, "c": 13.691, "beta": 98.28}, "sites": [["Hg", "8f", 0.1765, 0.0918, 0.4393], ["P", "8f", 0.206, 0.2339, 0.9168], ["Se", "8f", 0.1188, 0.4186, 0.1227], ["Se", "8f", 0.1279, 0.1996, 0.6124], ["Se", "8f", 0.2142, 0.1096, 0.1583]], "relaxed_in": "r²SCAN+rVV10", "starting_structure": "a measured one from the Crystallography Open Database"}, "ground_state": {"method": "r²SCAN+rVV10", "program": "our DFT code", "energy_above_hull_meV_per_atom": 0, "magnetic_order": "none"}, "notes_on_the_results": {"notes": ["Charges from +2 to −2 were calculated, in a supercell of 60 atoms whose images lie 11.4 Å apart. There, at one mean-value k-point, away from Γ, VASP relaxed eleven defect structures with PBEsol, and then, with r²SCAN+rVV10, the best at each charge that the defect held. A relaxation stops, often at its first step in the second functional, once it is predicted to gain under 4 meV more in the first or 8 meV in the second, and that gain is counted. One that runs out of steps may have up to 50 meV left. The size correction (after Kumagai and Oba) uses a static permittivity taken as 7.7 to 17.9 by axis. In our DFT code's perturbation theory with r²SCAN a polar vibration is too near zero in frequency to fix the permittivity, and that vibration is taken as real and very soft. Of three sites it is on the one that is lowest at a charge of 0, by 0.15 and 0.41 eV in PBEsol. Its other charges were started only there, and on another site its levels may differ.", "VASP then ran DD-RSH-CAM on three of the defect's structures and on the perfect cell, with the atoms held. Those are the states that were stable in r²SCAN or might become so, and the hybrid hasn't tested any other charge. The valence-band top is the perfect cell's highest level, moved by r²SCAN's step from its k-point to the true top, and the gap of 2.1 eV is DD-RSH-CAM's by our DFT code. These values leave out spin–orbit coupling, which narrows the ground state's gap by 0.04 eV. DD-RSH-CAM's share of exact exchange falls from 100% at short range to 12% at long range, which is the inverse of the crystal's electronic permittivity, and is half way between at 0.4 Å.", "As the Fermi level rises through the gap, the defect's charge goes from 0 to −2. (0/−2) lies 2.09 eV above the valence-band top and 0.04 eV below the conduction-band bottom. It takes more than one electron at once (negative U), and there the charge −1 lies 0.17 eV higher. No positive state was found to be stable in the gap.", "Counting from the valence-band top, the study from r²SCAN+rVV10's energies, in HSE06's gap of 1.9 eV, has (0/−2) at 1.74 eV. That puts (0/−2) 0.15 eV below HSE06's conduction-band bottom.", "At a charge of 0, its nearest P (at first 2.17 Å away) moves about 0.3 Å inwards. At a charge of −2, one Hg atom nearby moves 1.4 Å towards the site, and then has 1 Hg at 2.66 Å and 3 Se at 2.71 to 3.13 Å.", "That near the conduction-band bottom, and at so high a charge, (0/−2) may not lie in the gap at all, given the error of the correction for the cell's size."]}, "run_times": {"this_property": ["Our DFT code, r²SCAN DFPT permittivity and Born charges with their ground state (20 atoms, 50 k-points, further k-points of its own for the field's response): 5.8 min on 16 vCPUs (Intel Xeon).", "Our DFT code, RPA@r²SCAN dielectric matrix at one q-point with its ground state (20 atoms, 3 k-points, 2,125 empty bands, 100 eV screening cutoff): 2.5 min on 16 vCPUs (Intel Xeon).", "Our DFT code, DD-RSH-CAM single point (20 atoms, 30 k-points): 5.2 min on 32 vCPUs (Intel Xeon).", "Our DFT code, DD-RSH-CAM's screened stand-in single point with band energies (20 atoms, 30 k-points, bands at 4 k-points): 7.0 min on 32 vCPUs (Intel Xeon).", "Our DFT code, r²SCAN single point (20 atoms, 24 k-points): 17 s on 4 vCPUs (AMD EPYC).", "Our DFT code, r²SCAN single point (20 atoms, 105 k-points): 13 s on 16 vCPUs (AMD EPYC).", "Our DFT code, r²SCAN single point with band energies, 3 runs (20 atoms): from 7 s (45 k-points, bands at 4 k-points) to 27 s (24 k-points, bands at 67 k-points) on 16 vCPUs, summing to 53 s.", "Our DFT code, r²SCAN single point with band energies, 2 runs (20 atoms, 24 k-points): 19 s (bands at 5 k-points) and 24 s (bands at 8 k-points) on 4 vCPUs (AMD EPYC).", "Our DFT code, HSE06 single point with band energies (20 atoms, 30 k-points, bands at 4 k-points): 3.0 min on 32 vCPUs (Intel Xeon).", "Our DFT code, r²SCAN DFPT Γ-point phonons, permittivity and Born charges with their ground state (20 atoms, 50 k-points, further k-points of its own for the field's response): 1.8 min on 16 vCPUs (AMD EPYC).", "pydefect, finite-size charge corrections, 11 runs: 2 to 3 s each on 4 vCPUs, summing to 25 s.", "Its runs, timed or not, include those on the perfect crystal, and the semilocal search for the defect's structures."]}}